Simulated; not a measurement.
{"formula": "Na3Sr3GaAs4", "space_group": "P6_3mc", "property": "band gap under pressure", "method": {"name": "r²SCAN+rVV10, from cells of slightly less and more volume with the shape and atoms relaxed, at 0 K", "program": "dft", "known_error": "In our tests of r²SCAN on nine mostly stiff crystals without moments, the gap's dE/d ln V was on average 1.0 eV from the measured one and its dE/dP 7 meV per GPa, though a soft crystal's error per GPa can be many times that."}, "caution": "Some of these results are doubtful; see the notes after them.", "structure": {"cell": {"a": 9.558, "c": 7.522}, "sites": [["Na", "6c", 0.1354, 0.8646, 0], ["Sr", "6c", 0.4782, 0.5218, 0.3306], ["Ga", "2b", "1/3", "2/3", 0.7042], ["As", "2b", "1/3", "2/3", 0.0473], ["As", "6c", 0.1887, 0.8113, 0.6098]], "relaxed_in": "r²SCAN+rVV10", "starting_structure": "a measured one from the Crystallography Open Database"}, "values": {"gap_slope_with_pressure_meV_per_GPa": 3.8, "gap_slope_with_log_volume_eV": -0.14, "least_direct_gap_slope_with_log_volume_eV": -0.14, "hydrostatic_bulk_modulus_GPa": 37.8}, "ground_state": {"method": "r²SCAN+rVV10", "program": "dft", "energy_above_hull_meV_per_atom": 0, "band_gap_eV": 0.75, "magnetic_order": "none"}, "notes_on_the_results": {"notes": ["With 2% less and more volume (steps of 0.02 in ln V), and the shape and atoms relaxed, the pressure changes by +0.79 and −0.72 GPa, which is a bulk modulus of 37.8 GPa. Each 1% of volume changes a by 0.34% and c by 0.32%.", "The r²SCAN+rVV10 gap changes by +2 meV when squeezed and by −3 meV when stretched, so dE/d ln V is −0.14 eV and dE/dP is 3.8 meV per GPa.", "The gap stays direct, so the least direct gap has nearly the same slope.", "A slope of under 1 eV in the volume is within the method's error, so even its sign is unsure.", "The remaining notes are on the crystal's structure and ground state.", "At its size, the gap in r²SCAN+rVV10 is typically 20 to 40% too narrow, by our tests, and can be under half the real one."]}, "run_times": {"this_property": ["r²SCAN+rVV10 relaxation in a fixed cell, 5 runs (22 atoms, 80 k-points): from 23 s (3 steps) to 56 s (4 steps) on 16 vCPUs (Intel Xeon), summing to 3.0 min.", "r²SCAN+rVV10 single point with band energies, 3 runs (22 atoms, bands at 18 k-points): from 20 s (4×4×4 k-mesh) to 46 s (80 k-points) on 16 vCPUs (Intel Xeon), summing to 1.9 min.", "Together these used 78 vCPU-minutes."]}}